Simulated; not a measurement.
{"formula": "C7H4FeN3O2S2", "space_group": "P-1", "property": "Bader charges", "method": {"name": "r²SCAN+rVV10, with Bader's analysis of the density", "program": "our DFT code", "known_error": "In our tests on over 100 crystals, our DFT code's and VASP's mean charges of an element differed by 0.01 e in the median, and by about 0.3 e at most, in perchlorates, where our DFT code's match a calculation with all the electrons."}, "notes": ["Sites are numbered by element in the order of the structure's list, and are given only where an element's atoms differ by 0.05 e or more.", "A Bader charge is not an oxidation state: in a salt it's usually smaller, and in an alloy it also counts how the atoms share the space.", "Our own script averages the atoms' charges, and gives any maximum of the density on a bond between two like atoms of a non-metal or metalloid to those atoms.", "The remaining notes are on the crystal's structure and ground state.", "Without a U, the gap in r²SCAN+rVV10 of a compound with moments on an open d shell can be several times too narrow.", "r²SCAN+rVV10 can choose the wrong magnetic order, or give one to a crystal that really has none."], "structure": {"cell": {"a": 7.222, "b": 8.249, "c": 9.064, "alpha": 69.96, "beta": 69.12, "gamma": 77.76}, "sites": [["Fe", "2i", 0.1448, 0.2604, 0.0123], ["C", "2i", 0.0672, 0.5777, 0.7186], ["C", "2i", 0.1425, 0.8527, 0.635], ["C", "2i", 0.1445, 0.0203, 0.6377], ["C", "2i", 0.2542, 0.8052, 0.4903], ["C", "2i", 0.255, 0.1349, 0.4977], ["C", "2i", 0.3645, 0.0865, 0.3549], ["C", "2i", 0.3655, 0.9201, 0.3501], ["O", "2i", 0.3039, 0.922, 0.9967], ["O", "2i", 0.4722, 0.4588, 0.8517], ["N", "2i", 0.0379, 0.7214, 0.7621], ["N", "2i", 0.2073, 0.0506, 0.0177], ["N", "2i", 0.3345, 0.3822, 0.9329], ["H", "2i", 0.0615, 0.061, 0.7467], ["H", "2i", 0.257, 0.2649, 0.5], ["H", "2i", 0.4507, 0.1788, 0.2479], ["H", "2i", 0.4502, 0.88, 0.2409], ["S", "2i", 0.0354, 0.6148, 0.1658], ["S", "2i", 0.2236, 0.5931, 0.5198]], "relaxed_in": "r²SCAN+rVV10", "starting_structure": "a measured one from the Crystallography Open Database"}, "values": {"mean_charges_e": {"Fe": 1.23, "C": 0.06, "O": -0.43, "N": -0.42, "H": 0.07, "S": 0.09}, "charges_of_unlike_sites_e": {"C1": 0.25, "C2": 0.42, "C3": 0.0, "C4": -0.22, "C5": -0.02, "C6": -0.01, "C7": 0.01, "N1": -1.31, "N2": 0.0, "N3": 0.05, "S1": -0.12, "S2": 0.31}, "mean_basin_volumes_Å3": {"Fe": 11.2, "C": 10.1, "O": 17.2, "N": 12.9, "H": 6.4, "S": 26.7}}, "ground_state": {"method": "r²SCAN+rVV10", "program": "our DFT code", "energy_above_hull_meV_per_atom": 427, "magnetic_order": "antiferromagnetic"}, "run_times": {"this_property": ["Our DFT code, r²SCAN+rVV10 single point with Bader charges (38 atoms, 96 k-points, spin-polarised): 3.2 min on 16 vCPUs (AMD EPYC)."]}}